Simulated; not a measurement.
{"formula": "CsSeCN", "space_group": "Pnma", "property": "refractive index and optical absorption", "method": {"name": "r²SCAN+rVV10 by independent particles, moved to HSE06's gap, without excitons, local fields, phonons or spin–orbit coupling", "program": "dft", "known_error": "In our tests on 54 crystals with direct gaps over 1.2 eV, it missed the refractive index measured below the gap by 3% on average, while Abbe numbers were about a quarter too high, and absorption near the edge was often only half the measured."}, "notes": ["Local fields, which are strong in a molecule or a molecular ion, would lower the index most along its bonds, and can halve the birefringence.", "Coordinates of k are in the reciprocal axes of the conventional cell.", "The remaining notes are on the crystal's structure and ground state.", "The gap in r²SCAN+rVV10 is typically 20 to 30% too narrow, by our tests."], "structure": {"cell": {"a": 8.086, "b": 6.3, "c": 8.483}, "sites": [["Cs", "4c", 0.1803, 0.25, 0.1147], ["C", "4c", 0.1828, 0.25, 0.5564], ["N", "4c", 0.2968, 0.25, 0.4703], ["Se", "4c", 0.0156, 0.25, 0.6939]], "relaxed_in": "r²SCAN+rVV10", "starting_structure": "a calculated one from the Open Quantum Materials Database"}, "values": {"refractive_index_at_long_wavelengths": 1.82, "electronic_permittivity": 3.32, "refractive_index_at_589_nm": 1.87, "refractive_index_at_589_nm_by_polarisation": {"along a": 2.0, "along b": 1.69, "along c": 1.91}, "birefringence_at_long_wavelengths": 0.275, "birefringence_at_589_nm": 0.311, "abbe_number": 24, "onset_of_direct_absorption_at_1_per_μm_eV": 4.94, "onset_above_band_gap_eV": 0.01, "onset_of_direct_absorption_at_10_per_μm_eV": 4.99, "direct_absorption_at_589_nm_per_μm": 0, "efficiency_of_an_ideal_solar_cell_0.5_μm_thick_by_direct_absorption_percent": 0.0}, "ground_state": {"method": "r²SCAN+rVV10", "program": "dft", "energy_above_hull_meV_per_atom": 125, "magnetic_order": "none"}, "notes_on_the_results": {"notes": ["Every transition is moved up by 0.71 eV, which makes the least direct gap 4.94 eV, as in HSE06. That is also its band gap, to within 0.02 eV.", "The transition across r²SCAN+rVV10's least direct gap, at a point near k = (0, 0.24, 0.49), is allowed: its Kane energy 2|p|²/m is 1.50 eV, as a mean over polarisations (4.2 along a, 0.05 along b and 0.27 along c). Several states lie at each end, and the Kane energy is summed over those at one end.", "Some polarisation reaches 1 per μm at 4.94 eV, and at 5.10 eV all of them do, a spread of 0.16 eV. By axis, it is first reached at 4.94 eV along a, 5.10 eV along b and 4.96 eV along c.", "Up to 12 eV, the mean ε₂, smoothed, has peaks of 7.0 at 6.2 eV, 2.0 at 8.2 eV and 3.8 at 10.0 eV.", "The onsets share the error of HSE06's gap. In our tests on crystals other than halides to which it gave 4 to 6 eV, HSE06 missed 14 measured band gaps by 0.4 eV on average, nearly always too narrow, and 28 edges of absorption by as much, either way."]}, "run_times": {"this_property": ["HSE06 single point with band energies (16 atoms, 3×3×3 k-mesh, bands at 8 k-points): 38 s on 16 vCPUs (AMD EPYC).", "r²SCAN+rVV10 single point with independent-particle optics, 2 runs (16 atoms, 54 k-points): 46 s (1 k-point for the optics, 39 empty bands) and 8.9 min (78 empty bands) on 4 vCPUs (AMD EPYC).", "Together these used 49 vCPU-minutes."]}}